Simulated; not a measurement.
{"material": "amorphous Hf₀.₈Zr₀.₂O₁.₄₅N₀.₃₆ on Si", "family": "amorphous insulators on silicon, germanium and other cubic channels", "design": {"channel": "Si", "host": "Hf", "guest": "Zr", "share": 0.2, "nitrogen": 0.2}, "what": "one cell of amorphous Hf₀.₈Zr₀.₂O₁.₄₅N₀.₃₆", "formula": "Hf28Zr7N12O52", "method": "Quenched from the melt with the learned potential PET-MAD, which also gave the vibrations, and relaxed with its cell in r²SCAN (our DFT code). The gap with vibrations is from one snapshot, so its difference from the gap at rest is noisy. A gap is at Γ. It passes over one filled level for every 20 anions, and up to as many empty ones that are spread over fewer than ten atoms. The optical permittivity is from r²SCAN in VASP.", "check_against_measurements": {"summary": "This method failed its check, against internal photoemission from one group on 12 channels and photoemission from seven groups on silicon. Between channels, a change in the insulator's conduction edge over the channel's valence edge was 0.68 eV off (root mean square), where 0.5 was allowed and predicting no change gives 0.70. A change of insulator was 0.69 eV off for electrons, against 0.64, and 0.87 for holes, against 0.92. Without silica, both were about twice as far off as predicting no change. Against internal photoemission, the conduction edges of insulators other than silica lay 0.5 eV too low on silicon, on average, and 0.5 eV too high on germanium. Barriers for holes were 0.7 eV too high on average, and Al₂O₃'s and HfO₂'s on silicon 0.9 to 2.3 eV too high. Nine of the alloy channels weren't compared, SiGe among them. The channel's gap, which the barrier for electrons subtracts, is unchecked, as are the density, the permittivity and the bonds.", "properties": {}}, "caveats": ["By our own rule, a cell is partly crystallised if its cations' strongest Bragg peak is over half a perfect crystal's. Glassy ones have 0.15 to 0.4 of it, and some lie between.", "The hybrid's gaps of these glasses can miss those of real films by about 2 eV either way. Silica's is 9.9 eV against a measured 8.9 (Afanas'ev and Stesmans, 2000)."], "quench_ps": 13.8, "partly_crystallised": false, "density_g_cm3": 8.282, "optical_permittivity_zz": 4.576, "gap_ev": {"r2scan": 3.583, "hse06": 4.453, "dielectric_dependent_pbe0": 4.944, "dielectric_dependent_pbe0_with_vibrations": 4.743}, "cations": {"Hf": {"anions_around": 6.071, "median_bond_angstrom": 2.122}, "Zr": {"anions_around": 6.143, "median_bond_angstrom": 2.154}}, "largest_force_left_ev_angstrom": 0.054, "structure_from_learned_potential": {"lattice_angstrom": [[11.001, 0.0, 0.0], [0.0, 11.001, 0.0], [0.0, 0.0, 11.001]], "sites_fractional": [["Hf", 0.7885, 0.0511, 0.1821], ["Hf", 0.386, 0.6013, 0.2641], ["Hf", 0.7542, 0.1151, 0.4802], ["Zr", 0.6191, 0.3566, 0.3583], ["Hf", 0.4373, 0.5669, 0.974], ["O", 0.2493, 0.7288, 0.286], ["O", 0.5619, 0.6812, 0.8992], ["Hf", 0.8385, 0.7131, 0.0452], ["O", 0.8201, 0.531, 0.4389], ["O", 0.2968, 0.1746, 0.6577], ["O", 0.919, 0.4588, 0.6817], ["N", 0.0756, 0.1079, 0.5772], ["O", 0.6278, 0.9576, 0.2036], ["Hf", 0.4776, 0.5601, 0.5826], ["O", 0.6355, 0.2767, 0.5215], ["O", 0.3308, 0.643, 0.8477], ["O", 0.7332, 0.4389, 0.2422], ["O", 0.3181, 0.657, 0.6171], ["Zr", 0.3869, 0.2711, 0.795], ["N", 0.2531, 0.4693, 0.208], ["Zr", 0.0158, 0.2787, 0.6321], ["O", 0.7957, 0.0573, 0.8107], ["Hf", 0.9986, 0.954, 0.4724], ["O", 0.9932, 0.303, 0.3081], ["Hf", 0.24, 0.9146, 0.2897], ["N", 0.2255, 0.2396, 0.1072], ["Hf", 0.1972, 0.4366, 0.4047], ["Hf", 0.9456, 0.6112, 0.549], ["O", 0.8736, 0.0432, 0.3589], ["O", 0.6877, 0.1752, 0.302], ["O", 0.0036, 0.7733, 0.4951], ["O", 0.0124, 0.9897, 0.8939], ["O", 0.9816, 0.3289, 0.0089], ["O", 0.8044, 0.3093, 0.8485], ["N", 0.1865, 0.9939, 0.1242], ["Hf", 0.3891, 0.3317, 0.1426], ["Hf", 0.6992, 0.6521, 0.7764], ["O", 0.8201, 0.7264, 0.6596], ["O", 0.8427, 0.889, 0.1085], ["N", 0.3622, 0.3913, 0.9536], ["Hf", 0.1502, 0.4081, 0.0496], ["O", 0.0894, 0.6428, 0.6803], ["O", 0.1191, 0.0555, 0.3495], ["O", 0.3512, 0.5263, 0.4335], ["Hf", 0.0264, 0.9248, 0.0735], ["Hf", 0.1524, 0.0591, 0.7569], ["Hf", 0.6231, 0.0582, 0.8743], ["O", 0.4681, 0.2743, 0.3094], ["Hf", 0.3311, 0.064, 0.0436], ["O", 0.5182, 0.7293, 0.2892], ["N", 0.8188, 0.9638, 0.581], ["Hf", 0.0902, 0.1748, 0.2185], ["O", 0.2001, 0.9082, 0.4806], ["O", 0.1172, 0.4844, 0.8794], ["O", 0.7888, 0.799, 0.8806], ["O", 0.5757, 0.5275, 0.4228], ["O", 0.0247, 0.7389, 0.0495], ["Hf", 0.2248, 0.5321, 0.7333], ["Hf", 0.6962, 0.3155, 0.7], ["O", 0.8367, 0.2315, 0.6017], ["N", 0.2894, 0.9007, 0.739], ["N", 0.5626, 0.2142, 0.791], ["O", 0.7256, 0.1166, 0.0207], ["O", 0.3875, 0.433, 0.6902], ["O", 0.1542, 0.4101, 0.5924], ["Hf", 0.243, 0.1209, 0.4917], ["Zr", 0.0734, 0.6732, 0.2368], ["Hf", 0.4456, 0.8143, 0.7877], ["O", 0.4868, 0.9337, 0.9566], ["O", 0.6013, 0.01, 0.4615], ["N", 0.0518, 0.5529, 0.3887], ["O", 0.0467, 0.9066, 0.6837], ["O", 0.2241, 0.2612, 0.385], ["N", 0.556, 0.7182, 0.6508], ["O", 0.4027, 0.9407, 0.1891], ["O", 0.6721, 0.7025, 0.123], ["O", 0.8169, 0.57, 0.915], ["O", 0.4698, 0.1594, 0.114], ["Hf", 0.9124, 0.4605, 0.2851], ["Hf", 0.6601, 0.8623, 0.559], ["Hf", 0.53, 0.8208, 0.1197], ["Zr", 0.1907, 0.795, 0.6223], ["N", 0.0452, 0.2213, 0.7983], ["O", 0.6368, 0.4894, 0.6996], ["O", 0.5882, 0.9335, 0.739], ["O", 0.0499, 0.8547, 0.2636], ["N", 0.956, 0.1038, 0.1117], ["O", 0.2933, 0.125, 0.879], ["Hf", 0.9331, 0.4408, 0.8652], ["Hf", 0.8776, 0.903, 0.7517], ["O", 0.8718, 0.6523, 0.229], ["Hf", 0.5134, 0.0778, 0.2889], ["O", 0.0227, 0.5123, 0.1378], ["Zr", 0.6938, 0.6425, 0.3107], ["Zr", 0.9116, 0.1633, 0.9321], ["O", 0.7255, 0.7725, 0.4218], ["O", 0.3903, 0.6969, 0.0895], ["O", 0.4941, 0.4898, 0.153], ["O", 0.3652, 0.0363, 0.3848]]}, "structure_after_r2scan": {"lattice_angstrom": [[11.191, 0.104, -0.112], [0.104, 11.115, 0.005], [-0.112, 0.005, 10.699]], "sites_fractional": [["Hf", 0.784, 0.0521, 0.1798], ["Hf", 0.3808, 0.609, 0.2677], ["Hf", 0.7617, 0.118, 0.4779], ["Zr", 0.6189, 0.3561, 0.3512], ["Hf", 0.432, 0.5647, 0.9731], ["O", 0.2357, 0.7294, 0.2747], ["O", 0.5452, 0.6684, 0.8757], ["Hf", 0.8302, 0.718, 0.0482], ["O", 0.8189, 0.5321, 0.44], ["O", 0.3437, 0.2026, 0.6262], ["O", 0.9265, 0.4564, 0.6848], ["N", 0.0968, 0.1026, 0.5886], ["O", 0.6248, 0.9611, 0.2013], ["Hf", 0.4847, 0.5678, 0.589], ["O", 0.6469, 0.2784, 0.5179], ["O", 0.293, 0.6271, 0.8855], ["O", 0.7318, 0.441, 0.2391], ["O", 0.3501, 0.6794, 0.6608], ["Zr", 0.3963, 0.2727, 0.7882], ["N", 0.2604, 0.4653, 0.2212], ["Zr", 0.0225, 0.2723, 0.6375], ["O", 0.7944, 0.0499, 0.8086], ["Hf", 0.0062, 0.9423, 0.4613], ["O", 0.9683, 0.2918, 0.3077], ["Hf", 0.2422, 0.9156, 0.2823], ["N", 0.2201, 0.24, 0.1145], ["Hf", 0.2052, 0.4407, 0.4169], ["Hf", 0.9473, 0.6033, 0.551], ["O", 0.8804, 0.048, 0.3577], ["O", 0.6874, 0.177, 0.2963], ["O", 0.9927, 0.7569, 0.4557], ["O", 0.0058, 0.9761, 0.8854], ["O", 0.9834, 0.3285, 0.0212], ["O", 0.8066, 0.3117, 0.8535], ["N", 0.1812, 0.9904, 0.113], ["Hf", 0.3884, 0.3364, 0.148], ["Hf", 0.7033, 0.6524, 0.7703], ["O", 0.8379, 0.7182, 0.6635], ["O", 0.8358, 0.8913, 0.1056], ["N", 0.3577, 0.3886, 0.9583], ["Hf", 0.1498, 0.4123, 0.0573], ["O", 0.108, 0.638, 0.664], ["O", 0.1257, 0.0561, 0.3495], ["O", 0.3424, 0.5527, 0.4529], ["Hf", 0.021, 0.9218, 0.0737], ["Hf", 0.1429, 0.0433, 0.7675], ["Hf", 0.6268, 0.0546, 0.8682], ["O", 0.4665, 0.27, 0.3176], ["Hf", 0.3111, 0.0878, 0.0434], ["O", 0.5136, 0.7326, 0.2998], ["N", 0.8211, 0.9589, 0.5755], ["Hf", 0.079, 0.1774, 0.2215], ["O", 0.199, 0.8893, 0.4732], ["O", 0.1097, 0.4745, 0.8789], ["O", 0.7732, 0.8011, 0.8743], ["O", 0.5688, 0.5231, 0.4209], ["O", 0.0123, 0.7386, 0.061], ["Hf", 0.2273, 0.527, 0.7465], ["Hf", 0.6986, 0.3155, 0.6997], ["O", 0.845, 0.2267, 0.6067], ["N", 0.2886, 0.9073, 0.7465], ["N", 0.5715, 0.2172, 0.7913], ["O", 0.723, 0.1229, 0.0182], ["O", 0.3973, 0.4472, 0.7029], ["O", 0.1638, 0.3978, 0.6085], ["Hf", 0.2525, 0.1285, 0.4911], ["Zr", 0.0509, 0.6867, 0.2661], ["Hf", 0.4586, 0.8231, 0.7748], ["O", 0.5113, 0.9173, 0.9449], ["O", 0.6063, 0.0195, 0.4544], ["N", 0.0509, 0.5354, 0.3974], ["O", 0.0455, 0.8894, 0.6695], ["O", 0.206, 0.2654, 0.3845], ["N", 0.5774, 0.7241, 0.6378], ["O", 0.3983, 0.9492, 0.1785], ["O", 0.6643, 0.7036, 0.1207], ["O", 0.8179, 0.5732, 0.9182], ["O", 0.4629, 0.1627, 0.1096], ["Hf", 0.9109, 0.4571, 0.2816], ["Hf", 0.6625, 0.8682, 0.5433], ["Hf", 0.5259, 0.8257, 0.1206], ["Zr", 0.2046, 0.7934, 0.6284], ["N", 0.0431, 0.2104, 0.8073], ["O", 0.6431, 0.4892, 0.6962], ["O", 0.5763, 0.9468, 0.7156], ["O", 0.0433, 0.8717, 0.2672], ["N", 0.951, 0.0984, 0.1088], ["O", 0.29, 0.1316, 0.8642], ["Hf", 0.9302, 0.4402, 0.874], ["Hf", 0.8798, 0.8941, 0.7468], ["O", 0.8635, 0.6485, 0.2291], ["Hf", 0.5104, 0.0796, 0.2864], ["O", 0.0292, 0.5157, 0.1494], ["Zr", 0.6868, 0.6377, 0.3111], ["Zr", 0.9057, 0.1624, 0.931], ["O", 0.73, 0.7753, 0.4081], ["O", 0.3973, 0.6982, 0.0932], ["O", 0.4913, 0.4885, 0.1619], ["O", 0.3647, 0.0319, 0.384]]}, "run_times": ["r²SCAN and HSE06 on the channel's crystal in our DFT code (8 atoms): 26 s on 16 vCPUs (Intel Xeon).", "melt, quench and vibrations of the glass with PET-MAD, 6 runs (99 atoms): 2,174 to 2,354 s each on 4 vCPUs (AMD EPYC).", "r²SCAN relaxation of the glass in our DFT code, 6 runs (99 atoms): 204 to 895 s each on 16 vCPUs (AMD EPYC, Intel Xeon).", "levels of the glass in our DFT code, once with HSE06 and twice with dielectric-dependent PBE0, 6 runs (99 atoms): 381 to 1,133 s each on 16 vCPUs (AMD EPYC, Intel Xeon).", "melt and quench of the insulator on the channel with PET-MAD, 10 runs (215 atoms): 589 to 1,355 s each on 16 vCPUs (AMD EPYC, Intel Xeon).", "r²SCAN relaxation of the stack in our DFT code, 10 runs (215 atoms): 275 to 471 s each on 16 vCPUs (Intel Xeon)."]}